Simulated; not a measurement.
{"formula": "Pd2VTe4", "space_group": "C2/m", "property": "relaxed structure and formation energy", "method": {"name": "r²SCAN", "program": "dft", "known_error": "On magnetic metals in our tests, it missed measured formation enthalpies by 0.08 eV per atom and volumes by 2% on average. Its competing phases and elements may have used any of our builds. Put on one zero, their energies agreed within 0.13 meV per atom in nine of ten, but about one magnetic run in fifty ended in another state."}, "notes": ["A learned potential took the relaxation's first steps, and DFT finished it. No distortion of lower symmetry was looked for, except any that an order of spins or orbitals brings, so the crystal may be unstable against one.", "The values with spin–orbit coupling rest on a further run, with no atom moved and the spins started along c. All the others leave it out.", "The hull is built from a list of measured and predicted phases of these elements, in the same method. Most of those were relaxed by a learned potential and then loosely by DFT, which in a few left the potential's cell as it was.", "In our tests the cohesive energies of 22 transition metals missed by 0.4 eV per atom on average, and a compound carries its elements' errors in proportion.", "The states at the Fermi level are averaged over about 0.1 eV.", "A label such as Te1 counts that element's sites, in the structure's order.", "Our list of phases has no other structure of this formula, so none was compared.", "r²SCAN can give a metal moments that are too large, or that the real one lacks, and can choose the wrong order."], "values": {"formation_energy_eV_per_atom": -0.391, "energy_above_hull_meV_per_atom": 54, "cohesive_energy_eV_per_atom": 3.53, "band_gap_eV": 0.0, "states_at_fermi_level_per_eV_per_atom": 0.55, "unenhanced_sommerfeld_coefficient_mJ_per_K2_per_mol_of_atoms": 1.3, "density_g_per_cm3": 7.75, "volume_Å3_per_atom": 23.69, "magnetic_order": "antiferromagnetic", "kind_of_order_is_decided_in_this_method": true, "net_moment_μB_per_formula_unit": 0.0, "formation_energy_with_spin_orbit_eV_per_atom": -0.385, "band_gap_with_spin_orbit_eV": 0.0, "states_at_fermi_level_with_spin_orbit_per_eV_per_atom": 0.54, "dimensions_of_bonding": 3, "is_polar": false, "nearest_neighbours_Å": {"Pd–Te": 2.68, "V–Te": 2.75}, "neighbours": {"Pd": "6 Te at 2.68 to 2.91 Å and 1 V at 2.97 Å [PdTe₆ octahedron, angles 80 to 99°]", "V": "6 Te at 2.75 Å and 2 Pd at 2.97 Å [VTe₆ octahedron, angles 83 to 97°]", "Te1": "3 Pd (1 at 2.68 and 2 at 2.71 Å) and 1 V at 2.75 Å", "Te2": "2 V at 2.75 Å and 3 Pd (1 at 2.80 and 2 at 2.91 Å)"}, "shortest_distances_of_other_pairs_Å": {"Pd–Pd": 3.82}, "lowest_mixture_of_other_formulas": [{"formula": "VTe2", "space_group": "Pa-3", "share_of_atoms": 0.429, "formation_energy_eV_per_atom": -0.54, "structure_is_by_analogy": true}, {"formula": "Pd3Te2", "space_group": "R32", "share_of_atoms": 0.357, "formation_energy_eV_per_atom": -0.398, "structure_is_from": "OQMD"}, {"formula": "PdTe2", "space_group": "P-3m1", "share_of_atoms": 0.214, "formation_energy_eV_per_atom": -0.334, "structure_is_from": "the Materials Project"}], "energy_above_that_mixture_meV_per_atom": 54}, "structure": {"cell": {"a": 13.248, "b": 4.109, "c": 7.056, "beta": 120.3}, "sites": [["Pd", "4i", 0.2586, 0, 0.2803], ["V", "2a", 0, 0, 0], ["Te", "4i", 0.1186, 0, 0.4516], ["Te", "4i", 0.3751, 0, 0.0423]], "relaxed_in": "r²SCAN", "before_relaxation": {"source": "a calculated one from the Alexandria database", "space_group": "C2/m", "cell": {"a": 13.178, "b": 4.088, "c": 7.118, "beta": 120.57}, "sites": [["Pd", "4i", 0.2595, 0, 0.2815], ["V", "2a", 0, 0, 0], ["Te", "4i", 0.1138, 0, 0.4464], ["Te", "4i", 0.3756, 0, 0.0419]]}}, "notes_on_the_results": {"notes": ["Through its 6 Te, Pd shares a face with 1 V, edges with 6 Pd, and corners with 6 V. Through its 6 Te, V shares faces with 2 Pd, edges with 2 V, and corners with 12 Pd.", "The formation energy is relative to fcc Pd (ferromagnetic in r²SCAN, unlike the real metal; the moments lower that metal by about 10 meV per Pd atom), bcc V and trigonal Te."]}, "run_times": {"relaxation_and_ground_state": ["The learned potential PET-OMat, first guess at the structure, which DFT may not use (7 atoms): 12 s on 4 vCPUs (Intel Xeon).", "r²SCAN single point, 2 runs (7 atoms): 10 s (60 k-points, spin-polarised) and 11 s (288 k-points, light settings) on 4 vCPUs (AMD EPYC).", "r²SCAN single point, 11 runs (spin-polarised): from 8 s (7 atoms, 288 k-points, light settings) to 36 s (14 atoms, 180 k-points, light settings) on 16 vCPUs (AMD EPYC), summing to 3.2 min.", "r²SCAN relaxation, 2 runs (spin-polarised, 6 steps): 20 s (7 atoms, 240 k-points) and 23 s (14 atoms, 120 k-points) on 16 vCPUs (AMD EPYC).", "r²SCAN single point with band energies (14 atoms, 270 k-points, bands at 207 k-points, spin-polarised): 53 s on 16 vCPUs (AMD EPYC).", "r²SCAN single point with density of states (14 atoms, 72 k-points, 576-point k-mesh for the density of states, spin-polarised): 31 s on 16 vCPUs (AMD EPYC).", "r²SCAN+SOC single point with density of states (14 atoms, 72 k-points, 576-point k-mesh for the density of states): 2.5 min on 16 vCPUs (AMD EPYC).", "Together these used 2.1 vCPU-hours."]}}